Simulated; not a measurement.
{"formula": "Y2Ru5GeSi2", "space_group": "P4/mbm", "property": "relaxed structure and formation energy", "method": {"name": "r²SCAN", "program": "dft", "known_error": "On alloys and other crystals with few anions or none in our tests, it missed measured formation enthalpies by 0.05 eV per atom and volumes by 1.5% on average. Its competing phases and elements may have used any of our builds. Put on one zero, their energies agreed within 0.13 meV per atom in nine of ten, but about one magnetic run in fifty ended in another state."}, "notes": ["A learned potential took the relaxation's first steps, and DFT finished it. No distortion of lower symmetry was looked for, except any that an order of spins or orbitals brings, so the crystal may be unstable against one.", "The hull is built from a list of measured and predicted phases of these elements, in the same method. Most of those were relaxed by a learned potential and then loosely by DFT, which in a few left the potential's cell as it was.", "In our tests the cohesive energies of 22 transition metals missed by 0.4 eV per atom on average, and a compound carries its elements' errors in proportion.", "The states at the Fermi level are averaged over about 0.1 eV.", "A label such as Ru1 counts that element's sites, in the structure's order.", "Our list of phases has no other structure of this formula, so none was compared."], "structure": {"cell": {"a": 9.931, "c": 3.181}, "sites": [["Y", "4g", 0.1732, 0.6732, 0], ["Ru", "2c", 0, 0.5, 0.5], ["Ru", "8j", 0.0667, 0.2053, 0.5], ["Ge", "2a", 0, 0, 0], ["Si", "4g", 0.3727, 0.8727, 0]], "relaxed_in": "r²SCAN", "before_relaxation": {"source": "a calculated one from the Alexandria database", "space_group": "P4/mbm", "cell": {"a": 9.995, "c": 3.208}, "sites": [["Y", "4g", 0.1736, 0.6736, 0], ["Ru", "2c", 0, 0.5, 0.5], ["Ru", "8j", 0.0659, 0.2054, 0.5], ["Ge", "2a", 0, 0, 0], ["Si", "4g", 0.3727, 0.8727, 0]]}}, "values": {"formation_energy_eV_per_atom": -0.672, "energy_above_hull_meV_per_atom": 55, "cohesive_energy_eV_per_atom": 5.97, "band_gap_eV": 0.0, "states_at_fermi_level_per_eV_per_atom": 0.31, "unenhanced_sommerfeld_coefficient_mJ_per_K2_per_mol_of_atoms": 0.73, "density_g_per_cm3": 8.6, "volume_Å3_per_atom": 15.69, "magnetic_order": "none", "dimensions_of_bonding": 3, "is_polar": false, "nearest_neighbours_Å": {"Ru–Si": 2.38, "Ru–Ge": 2.67, "Y–Si": 2.8}, "neighbours": {"Y": "3 Si (1 at 2.80 and 2 at 3.02 Å), 10 Ru (2 at 2.91, 4 at 3.05 and 4 at 3.11 Å) and 2 Y at 3.18 Å", "Ru1": "4 Si at 2.39 Å, 4 Y at 2.91 Å and 6 Ru (4 at 3.00 and 2 at 3.18 Å)", "Ru2": "2 Si at 2.38 Å (84° apart), 2 Ge at 2.67 Å, 6 Ru at 3.00 to 3.20 Å and 4 Y (2 at 3.05 and 2 at 3.11 Å)", "Ge": "8 Ru at 2.67 Å [cube]", "Si": "6 Ru (4 at 2.38 and 2 at 2.39 Å) and 3 Y (1 at 2.80 and 2 at 3.02 Å)"}, "shortest_distances_of_other_pairs_Å": {"Ge–Ge": 3.18, "Si–Si": 3.18, "Y–Ge": 3.67, "Ge–Si": 3.91}, "lowest_mixture_of_other_formulas": [{"formula": "YRu2Si2", "space_group": "I4/mmm", "share_of_atoms": 0.5, "formation_energy_eV_per_atom": -0.97, "structure_is_from": "the Materials Project"}, {"formula": "YRuGe", "space_group": "I4/mmm", "share_of_atoms": 0.3, "formation_energy_eV_per_atom": -0.809, "structure_is_from": "OQMD"}, {"formula": "Ru", "share_of_atoms": 0.2}], "energy_above_that_mixture_meV_per_atom": 55}, "notes_on_the_results": {"notes": ["The formation energy is relative to hcp Y (ferromagnetic in r²SCAN, unlike the real metal; the moments lower that metal by about 40 meV per Y atom), hcp Ru, diamond Ge and diamond Si.", "No lower state came from starting with parallel spins."]}, "run_times": {"relaxation_and_ground_state": ["The learned potential PET-MAD, first guess at the structure, which DFT may not use (20 atoms): 11 s on 4 vCPUs (AMD EPYC).", "r²SCAN single point, 4 runs (20 atoms): from 23 s (108 k-points, light settings) to 45 s (108 k-points, spin-polarised, light settings) on 4 vCPUs (Intel Xeon), summing to 2.5 min.", "r²SCAN single point (20 atoms, 288 k-points): 14 s on 16 vCPUs (Intel Xeon).", "r²SCAN relaxation, 2 runs (20 atoms): 14 s (126 k-points, 5 steps) and 28 s (288 k-points, 4 steps) on 16 vCPUs (Intel Xeon).", "r²SCAN single point with band energies (20 atoms, 144 k-points, bands at 102 k-points): 13 s on 16 vCPUs (AMD EPYC).", "Together these used 29 vCPU-minutes."]}}